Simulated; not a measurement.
{"material": "amorphous SiO₂/largely crystalline HfO₂ with an oxide layer of 50% La and 50% Th", "family": "dipole layers between amorphous silica and largely crystalline hafnia", "design": {"dopant": "Th", "codopant": "La", "share": 50}, "added_cations_1e14_per_cm2": {"La": 3.63, "Th": 3.63}, "method": "Learned potentials made this structure. NEP89 quenched the two films, and PET-MAD relaxed them, and then, with every mass set to 25 u, melted the middle of the stack at 5000 K, held it at 3200 K for 4.5 ps, cooled it to 1400 K in 9 ps and then to 100 K, and relaxed it. r²SCAN at 500 eV (PAW, Γ point, dipole correction) then relaxed it for up to 12 steps, towards 0.12 eV/Å. Atoms tagged 0 stayed where the potentials put them, and those tagged 2 moved as one body. The undoped stacks' and crystalline oxides' values were calculated beforehand in the DFT code, with the same PAW files. A threshold shift is the vacuum step of a blank, which is the same stack with a layer of HfO₂, less this stack's.", "check_against_measurements": "This method missed its check: for six elements, differences between mean shifts were 0.32 V off, where 0.25 was allowed and predicting no change gives 0.44. That supports a large change's direction, and not its size. The other quantities are unchecked. No measured shift was compared for Th.", "limits": "There is no silicon channel, gate metal or fixed charge, and the layer was put at the interface by hand. The potentials have no explicit long-range electrostatics. PET-MAD's energies favour large dipoles more than r²SCAN's do, so it probably exaggerates differences between layers. The slab's free faces can set its gap. The melt's height is fixed by an assumed volume for each oxide, which the added thickness mostly repeats.", "note": "This is one small glass. Its step scatters from glass to glass by 0.6 to 1.2 V, depending on the layer, so only the mean of many is a prediction. A state's shares are as the DFT code divides it among the atoms, and another division would give other shares.", "zero_of_the_shifts": "The blank only adds HfO₂ to HfO₂, which should shift nothing, yet its vacuum step lies 0.26 ± 0.05 V from that of the stack with no layer, for an unknown cause. So the zero of these shifts is unsure by about that much, and those from the blank were mostly more negative than the measured ones.", "threshold_shift_of_all_cells_V": {"mean": -0.472, "standard_error": 0.069, "cells": 128, "mean_from_the_stack_with_no_layer": -0.207}, "r2SCAN": {"vacuum_step_hafnia_less_silica_eV": -1.309, "slab_gap_eV": 3.636, "highest_filled_state_shares": {"O": 0.94, "Si": 0.0, "Hf": 0.03, "Th": 0.02, "La": 0.01}, "lowest_empty_state_shares": {"O": 0.4, "Si": 0.0, "Hf": 0.59, "Th": 0.0, "La": 0.0}, "threshold_shift_V": 0.293, "largest_force_left_eV_per_angstrom": 0.125, "dopants": {"La": {"effective_coordination_number": 6.04, "oxygen_bond_angstrom": 2.473, "share_of_its_oxygens_on_Si": 0.5, "share_of_its_oxygens_on_Hf": 0.54}, "Th": {"effective_coordination_number": 5.6, "oxygen_bond_angstrom": 2.337, "share_of_its_oxygens_on_Si": 0.29, "share_of_its_oxygens_on_Hf": 0.62}}, "Si_O_Si_bridges": 42, "oxygens_on_one_Si": 12, "O_O_bonds": 0}, "structure_from_the_learned_potentials": {"cell_angstrom": [10.5, 10.5, 30.0], "elements": "O Si O O O Si Si Si Si O O Si O O O O Si O O O O O O Si O Si O O O O O Si O O O O Si O O Si O O Si O Si Si O O O Si Si Si Si O Si Si O Si O O O Si Si O O O O O O O O O O Hf O O O Hf Hf Hf O O O Hf O O O O Hf Hf Hf Hf O Hf Hf O O O O O Hf Hf O O O Hf Hf Hf O O O O O O O Hf O O O O O O O Hf O O Hf Hf Hf O O Hf O O O O Hf O O O O O O Hf O O Th Th O O O O O Th O O O O O La O La La La Th O", "tags": "1001110111111100000110001101011101111010101110000101000111010000011100012222111221212111111121221122212122212222111211122112121221112211221122121111111111111111111111", "positions_angstrom": [[4.338, 0.852, 12.083], [4.524, 10.298, 6.048], [1.972, 4.996, 6.594], [3.213, 10.456, 9.977], [3.442, 3.13, 12.882], [4.61, 2.497, 11.991], [3.104, 3.962, 7.164], [1.455, 7.51, 15.127], [6.356, 8.069, 10.648], [0.706, 8.175, 10.828], [6.962, 3.62, 15.635], [1.745, 7.934, 12.058], [1.584, 1.094, 11.876], [7.847, 4.259, 11.202], [4.598, 0.019, 7.686], [3.506, 0.895, 5.385], [0.924, 6.164, 7.06], [7.426, 4.479, 6.441], [9.435, 8.549, 8.758], [1.54, 3.142, 14.71], [7.344, 9.159, 11.4], [1.912, 10.171, 6.99], [0.801, 6.593, 8.629], [9.848, 1.529, 6.392], [3.498, 10.34, 19.372], [8.518, 3.407, 15.302], [3.828, 8.836, 5.824], [7.864, 1.508, 11.808], [4.62, 3.964, 6.497], [9.008, 1.898, 15.672], [4.732, 5.411, 10.699], [10.346, 7.449, 9.626], [3.237, 8.404, 8.343], [6.021, 2.994, 12.642], [7.628, 6.641, 13.603], [4.15, 3.517, 15.367], [2.857, 0.25, 11.526], [7.57, 10.186, 7.642], [8.574, 3.325, 13.584], [2.565, 8.672, 6.868], [9.32, 10.076, 12.753], [9.697, 3.078, 6.799], [7.618, 3.046, 12.286], [5.257, 7.699, 11.793], [4.311, 6.361, 11.94], [2.15, 1.126, 6.268], [9.974, 0.565, 7.706], [9.91, 5.659, 6.676], [6.497, 2.114, 7.028], [4.663, 4.283, 9.568], [7.138, 0.727, 6.458], [8.36, 10.473, 11.512], [8.919, 4.444, 7.147], [8.658, 4.427, 8.766], [4.135, 9.626, 8.971], [8.185, 5.397, 10.068], [5.494, 8.938, 9.569], [3.102, 2.723, 14.456], [6.092, 4.233, 8.644], [2.696, 9.271, 12.297], [2.488, 2.455, 7.164], [8.942, 10.105, 8.524], [6.124, 3.7, 7.1], [1.508, 7.546, 6.386], [8.492, 1.073, 5.613], [7.064, 6.683, 10.057], [8.905, 0.192, 10.012], [9.478, 6.326, 10.415], [3.309, 4.565, 8.63], [6.03, 0.002, 5.512], [0.724, 1.404, 5.535], [4.547, 2.882, 10.404], [3.505, 2.786, 22.797], [5.255, 3.903, 23.078], [0.009, 5.313, 22.596], [5.249, 5.274, 24.547], [10.196, 7.767, 19.76], [3.559, 1.311, 20.648], [6.662, 7.55, 20.421], [7.008, 1.32, 24.188], [7.006, 0.063, 22.606], [9.098, 1.092, 20.407], [1.754, 0.023, 24.56], [6.546, 9.226, 16.824], [7.003, 8.037, 22.789], [2.931, 5.168, 18.321], [2.243, 6.204, 15.726], [1.756, 9.126, 21.029], [3.712, 6.608, 17.086], [3.455, 8.363, 20.154], [0.384, 6.045, 20.555], [0.013, 2.609, 20.19], [3.494, 5.314, 22.596], [7.137, 4.204, 20.247], [8.759, 3.901, 23.081], [8.752, 5.276, 24.548], [2.237, 6.63, 20.533], [5.243, 5.322, 17.077], [8.761, 0.024, 24.558], [5.256, 0.024, 24.561], [5.253, 9.154, 23.088], [3.473, 4.905, 20.245], [3.502, 0.062, 22.604], [3.583, 2.958, 19.634], [0.008, 2.786, 22.799], [3.499, 6.565, 24.182], [1.756, 3.904, 23.085], [10.465, 9.846, 20.392], [0.007, 0.064, 22.6], [0.002, 8.038, 22.792], [5.259, 2.466, 24.608], [1.748, 7.717, 24.611], [2.691, 2.06, 17.293], [7.409, 0.368, 18.219], [4.84, 6.706, 20.096], [3.507, 1.317, 24.188], [3.092, 8.127, 18.228], [7.781, 6.018, 19.723], [5.358, 9.094, 20.948], [1.758, 2.466, 24.615], [5.254, 7.714, 24.61], [10.447, 5.297, 18.794], [5.07, 7.787, 16.046], [7.001, 6.567, 24.177], [7.628, 7.091, 16.219], [6.998, 5.312, 22.592], [9.438, 0.666, 17.253], [8.754, 9.154, 23.084], [0.008, 1.315, 24.188], [3.087, 1.068, 14.602], [4.542, 5.859, 13.418], [7.202, 0.326, 20.227], [7.01, 2.788, 22.794], [8.749, 7.716, 24.609], [6.942, 8.284, 18.658], [1.509, 4.113, 20.901], [1.752, 9.154, 23.085], [3.501, 8.037, 22.798], [1.374, 1.243, 20.6], [5.286, 4.224, 21.019], [1.752, 5.274, 24.558], [8.757, 2.467, 24.615], [8.404, 9.16, 20.928], [0.002, 6.568, 24.182], [8.657, 9.351, 16.607], [2.463, 8.755, 15.38], [8.676, 8.289, 14.33], [2.475, 10.46, 17.155], [9.479, 4.526, 15.952], [4.92, 10.46, 16.586], [5.596, 1.354, 20.619], [0.273, 10.141, 18.484], [1.005, 7.604, 13.496], [9.135, 6.992, 17.774], [10.308, 2.38, 18.254], [2.75, 6.742, 11.689], [0.001, 7.526, 15.856], [6.782, 9.453, 14.756], [8.98, 3.826, 20.986], [4.501, 9.652, 14.294], [0.492, 0.308, 15.954], [5.081, 2.833, 17.369], [0.352, 1.295, 13.869], [1.187, 3.945, 16.938], [6.121, 5.646, 15.006], [6.962, 3.228, 18.682]]}, "structure_after_r2SCAN": {"cell_angstrom": [10.5, 10.5, 30.0], "elements": "O Si O O O Si Si Si Si O O Si O O O O Si O O O O O O Si O Si O O O O O Si O O O O Si O O Si O O Si O Si Si O O O Si Si Si Si O Si Si O Si O O O Si Si O O O O O O O O O O Hf O O O Hf Hf Hf O O O Hf O O O O Hf Hf Hf Hf O Hf Hf O O O O O Hf Hf O O O Hf Hf Hf O O O O O O O Hf O O O O O O O Hf O O Hf Hf Hf O O Hf O O O O Hf O O O O O O Hf O O Th Th O O O O O Th O O O O O La O La La La Th O", "tags": "1001110111111100000110001101011101111010101110000101000111010000011100012222111221212111111121221122212122212222111211122112121221112211221122121111111111111111111111", "positions_angstrom": [[4.256, 0.865, 12.009], [4.524, 10.298, 6.048], [1.972, 4.996, 6.594], [3.171, 10.477, 9.904], [3.331, 3.166, 12.711], [4.534, 2.505, 11.899], [3.104, 3.962, 7.164], [1.281, 7.471, 14.907], [6.337, 8.077, 10.626], [0.646, 8.253, 10.735], [6.83, 3.638, 15.497], [1.701, 7.959, 11.914], [1.48, 1.136, 11.686], [7.75, 4.286, 11.126], [4.598, 0.019, 7.686], [3.506, 0.895, 5.385], [0.924, 6.164, 7.06], [7.426, 4.479, 6.441], [9.435, 8.549, 8.758], [1.443, 3.266, 14.534], [7.316, 9.174, 11.387], [1.912, 10.171, 6.99], [0.801, 6.593, 8.629], [9.848, 1.529, 6.392], [3.121, 10.413, 19.15], [8.401, 3.55, 15.181], [3.828, 8.836, 5.824], [7.797, 1.551, 11.787], [4.62, 3.964, 6.497], [9.002, 2.086, 15.514], [4.738, 5.368, 10.716], [10.32, 7.444, 9.595], [3.237, 8.404, 8.343], [5.926, 3.033, 12.565], [7.46, 6.694, 13.535], [4.106, 3.445, 15.175], [2.769, 0.29, 11.432], [7.57, 10.186, 7.642], [8.485, 3.472, 13.478], [2.565, 8.672, 6.868], [9.276, 10.13, 12.687], [9.697, 3.078, 6.799], [7.518, 3.101, 12.221], [5.215, 7.704, 11.739], [4.23, 6.392, 11.863], [2.15, 1.126, 6.268], [9.974, 0.565, 7.706], [9.91, 5.659, 6.676], [6.497, 2.114, 7.028], [4.66, 4.278, 9.55], [7.138, 0.727, 6.458], [8.29, 10.521, 11.472], [8.919, 4.444, 7.147], [8.658, 4.427, 8.766], [4.135, 9.626, 8.971], [8.146, 5.419, 10.029], [5.498, 8.966, 9.553], [2.978, 2.757, 14.284], [6.092, 4.233, 8.644], [2.601, 9.312, 12.205], [2.488, 2.455, 7.164], [8.942, 10.105, 8.524], [6.124, 3.7, 7.1], [1.508, 7.546, 6.386], [8.492, 1.073, 5.613], [7.039, 6.713, 9.998], [8.86, 0.231, 9.989], [9.448, 6.331, 10.392], [3.309, 4.565, 8.63], [6.03, 0.002, 5.512], [0.724, 1.404, 5.535], [4.534, 2.842, 10.307], [3.158, 2.894, 22.555], [4.908, 4.011, 22.836], [-0.338, 5.421, 22.355], [4.902, 5.382, 24.305], [9.914, 7.793, 19.467], [3.221, 1.4, 20.392], [6.339, 7.718, 20.268], [6.661, 1.428, 23.946], [6.659, 0.171, 22.364], [8.796, 1.1, 20.018], [1.407, 0.132, 24.318], [6.359, 9.298, 16.629], [6.656, 8.145, 22.547], [2.597, 5.328, 18.126], [2.029, 6.162, 15.525], [1.416, 9.211, 20.799], [3.464, 6.7, 16.871], [3.124, 8.436, 19.942], [0.1, 6.12, 20.359], [-0.329, 2.669, 19.956], [3.147, 5.422, 22.355], [6.821, 4.416, 19.978], [8.412, 4.01, 22.839], [8.405, 5.385, 24.306], [1.935, 6.72, 20.342], [4.948, 5.389, 16.893], [8.414, 0.132, 24.316], [4.909, 0.133, 24.319], [4.906, 9.263, 22.846], [3.168, 4.986, 20.013], [3.155, 0.17, 22.362], [3.222, 3.054, 19.402], [-0.339, 2.895, 22.557], [3.152, 6.673, 23.94], [1.409, 4.012, 22.843], [10.142, 9.871, 20.127], [-0.34, 0.172, 22.358], [-0.345, 8.146, 22.55], [4.912, 2.575, 24.366], [1.401, 7.825, 24.37], [2.532, 2.061, 17.045], [7.169, 0.658, 17.747], [4.551, 6.799, 19.861], [3.16, 1.426, 23.946], [2.792, 8.194, 18.016], [7.42, 6.253, 19.407], [4.944, 9.17, 20.786], [1.411, 2.575, 24.373], [4.906, 7.822, 24.368], [10.191, 5.256, 18.64], [4.85, 7.888, 15.863], [6.654, 6.675, 23.935], [7.313, 7.221, 16.177], [6.651, 5.421, 22.351], [9.259, 0.722, 17.016], [8.407, 9.263, 22.842], [-0.339, 1.424, 23.946], [2.838, 1.101, 14.381], [4.304, 5.974, 13.38], [6.883, 0.304, 19.738], [6.663, 2.896, 22.552], [8.402, 7.825, 24.367], [6.453, 8.864, 18.679], [1.192, 4.216, 20.692], [1.404, 9.263, 22.843], [3.154, 8.146, 22.556], [1.068, 1.367, 20.412], [4.977, 4.277, 20.772], [1.405, 5.383, 24.317], [8.41, 2.576, 24.373], [8.103, 9.207, 20.708], [-0.346, 6.677, 23.94], [8.474, 9.375, 16.452], [2.284, 8.704, 15.205], [8.495, 8.394, 14.185], [2.228, 10.462, 16.935], [9.238, 4.752, 15.88], [4.708, 10.543, 16.381], [5.295, 1.355, 20.082], [0.069, 10.208, 18.257], [0.92, 7.539, 13.286], [9.009, 6.815, 17.467], [10.147, 2.423, 18.027], [2.719, 6.817, 11.447], [-0.184, 7.543, 15.606], [6.616, 9.553, 14.568], [8.625, 3.932, 20.738], [4.33, 9.664, 14.132], [0.267, 0.28, 15.693], [5.018, 2.622, 17.142], [0.265, 1.416, 13.677], [1.11, 3.927, 16.8], [5.941, 5.68, 14.924], [6.765, 3.458, 18.413]]}, "run_times": ["melt and quench of 2 cells with the learned potential PET-MAD, 64 runs (166 atoms): 2,621 to 6,286 s each on 4 vCPUs (AMD EPYC, Intel Xeon).", "r²SCAN relaxation, 128 runs (166 atoms): 142 to 2,035 s each on 16 vCPUs (AMD EPYC, Intel Xeon).", "HSE06 single point, 4 runs (166 atoms): 445 to 639 s each on 16 vCPUs (AMD EPYC)."]}